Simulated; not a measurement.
{"formula": "La2Ag3In", "space_group": "Fmmm", "property": "plasma frequency and Fermi velocity", "method": {"name": "r²SCAN", "program": "The DFT code and BoltzTraP2 26.3.1", "known_error": "In our tests on 28 metals, its plasma frequencies missed the measured ones by 13% in the median and were mostly too high, most of all in the magnets Fe and FeSn, at 1.7 and 2.6 times the measured."}, "notes": ["BoltzTraP2 interpolated the bands from 5792 irreducible k-points. The sums over the Fermi surface are at 300 K, without spin–orbit coupling. The plasma frequency is Drude's, unscreened. All electrons are taken to have one mean free path λ, which isn't calculated. Correlations that make electrons heavier are left out."], "values": {"plasma_frequency_eV": 3.4, "rms_fermi_velocity_1e5_m_per_s": 3.87, "resistivity_times_mean_free_path_1e-16_ohm_m2": 18.1, "lowest_plasma_frequency_eV": 3.3, "highest_plasma_frequency_eV": 3.48, "resistivity_times_mean_free_path_along_best_axis_1e-16_ohm_m2": 17.6, "resistivity_times_mean_free_path_along_worst_axis_1e-16_ohm_m2": 18.7}, "structure": {"cell": {"a": 7.231, "b": 9.815, "c": 17.082}, "sites": [["La", "8f", 0.25, 0.25, 0.25], ["La", "8g", 0.2394, 0, 0], ["Ag", "8i", 0, 0, 0.1663], ["Ag", "16m", 0, 0.2495, 0.4174], ["In", "8i", 0, 0, 0.334]], "relaxed_in": "r²SCAN", "starting_structure": "a calculated one from the Alexandria database"}, "ground_state": {"method": "r²SCAN", "program": "dft", "energy_above_hull_meV_per_atom": 42, "magnetic_order": "none"}, "notes_on_the_results": {"notes": ["The plasma frequency is 3.48 eV along c, 3.40 along a and 3.30 along b, with a root mean square of 3.40. On their own k-mesh, these sums have 0.75 states per eV and atom at the Fermi level.", "The resistivity times λ is 17.6 × 10⁻¹⁶ Ω m² along a, 18.1 along c and 18.7 along b, with a harmonic mean of 18.1."]}, "run_times": {"this_property": ["r²SCAN single point with band energies, 18 runs (12 atoms, 189 k-points): from 13 s (bands at 51 k-points) to 78 s (bands at 966 k-points) on 16 vCPUs (AMD EPYC), summing to 15 min.", "BoltzTraP2, band interpolation and Boltzmann transport, 5 runs (12 atoms, 8 bands): from 3 s (51 irreducible k-points) to 35 s (2,189 irreducible k-points) on 4 vCPUs (AMD EPYC), summing to 55 s.", "BoltzTraP2, band interpolation and Boltzmann transport (12 atoms, 8 bands, 5,792 irreducible k-points): 3.1 min on 32 vCPUs (AMD EPYC).", "Together these used 5.8 vCPU-hours."]}}